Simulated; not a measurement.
{"formula": "Sc2MgPd", "space_group": "P4/mmm", "property": "plasma frequency and Fermi velocity", "method": {"name": "r²SCAN", "program": "The DFT code and BoltzTraP2 26.3.1", "known_error": "In our tests on 28 metals, its plasma frequencies missed the measured ones by 13% in the median and were mostly too high, most of all in the magnets Fe and FeSn, at 1.7 and 2.6 times the measured."}, "notes": ["BoltzTraP2 interpolated the bands from 550 irreducible k-points. The sums over the Fermi surface are at 300 K, without spin–orbit coupling. The plasma frequency is Drude's, unscreened. All electrons are taken to have one mean free path λ, which isn't calculated. Correlations that make electrons heavier are left out."], "structure": {"cell": {"a": 3.387, "c": 7.139}, "sites": [["Sc", "2g", 0, 0, 0.2818], ["Mg", "1c", 0.5, 0.5, 0], ["Pd", "1d", 0.5, 0.5, 0.5]], "relaxed_in": "r²SCAN", "starting_structure": "a calculated one from the Alexandria database"}, "values": {"plasma_frequency_eV": 4.22, "rms_fermi_velocity_1e5_m_per_s": 4.86, "resistivity_times_mean_free_path_1e-16_ohm_m2": 13.7, "lowest_plasma_frequency_eV": 3.67, "highest_plasma_frequency_eV": 4.48, "resistivity_times_mean_free_path_along_best_axis_1e-16_ohm_m2": 12.5, "resistivity_times_mean_free_path_along_worst_axis_1e-16_ohm_m2": 17.0}, "ground_state": {"method": "r²SCAN", "program": "dft", "energy_above_hull_meV_per_atom": 31, "magnetic_order": "none"}, "notes_on_the_results": {"notes": ["The plasma frequency is 4.48 eV in the ab plane and 3.67 along c, with a root mean square of 4.22. On their own k-mesh, these sums have 0.59 states per eV and atom at the Fermi level.", "The resistivity times λ is 12.5 × 10⁻¹⁶ Ω m² in the ab plane and 17.0 along c, with a harmonic mean of 13.7."]}, "run_times": {"this_property": ["r²SCAN single point with band energies, 5 runs (4 atoms, 512 k-points): from 9 s (bands at 105 k-points) to 15 s (bands at 550 k-points) on 4 vCPUs (AMD EPYC), summing to 56 s.", "BoltzTraP2, band interpolation and Boltzmann transport, 3 runs (4 atoms, 4 bands): from 5 s (105 irreducible k-points) to 7 s (550 irreducible k-points) on 4 vCPUs (Intel Xeon), summing to 18 s.", "Together these used 4.9 vCPU-minutes."]}}